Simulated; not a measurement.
{"formula": "Ca4Ni5Te3O18", "space_group": "C2/c", "property": "relaxed structure and formation energy", "method": {"name": "r²SCAN+U (U = 2.4 eV on Ni)", "program": "dft", "known_error": "On oxides and halides with a U in our tests, it missed measured formation enthalpies by 0.03 eV per atom and volumes by 1% on average. Its competing phases and elements may have used any of our builds. Put on one zero, their energies agreed within 0.13 meV per atom in nine of ten, but about one magnetic run in fifty ended in another state."}, "notes": ["The values with spin–orbit coupling rest on a further run, with no atom moved and the spins started along c. All the others leave it out.", "The hull is built from a list of measured and predicted phases of these elements, in the same method. Most of those were relaxed by a learned potential and then loosely by DFT, which in a few left the potential's cell as it was.", "The energies of the metals with a U, and of O₂, F₂ and Cl₂, each have a shift that is fitted to measured formation enthalpies.", "A label such as Ca1 counts that element's sites, in the structure's order.", "The formation energy is relative to fcc Ca, Ni's fitted energy, trigonal Te and O₂'s fitted energy.", "Its gap is called direct or indirect in the zone of the magnetic cell, which is twice as large as the crystal's primitive cell and folds its bands.", "In our tests on oxides of divalent Mn or Ni, the gap in r²SCAN with a U was mostly too narrow, by up to 1.8 eV.", "r²SCAN+U can choose the wrong magnetic order, or give one to a crystal that really has none."], "caution": "Some of these results are doubtful; see the notes after them.", "values": {"formation_energy_eV_per_atom": -1.838, "energy_above_hull_meV_per_atom": 78, "band_gap_eV": 2.61, "gap_is_direct": false, "least_direct_gap_eV": 2.64, "density_g_per_cm3": 5.11, "volume_Å3_per_atom": 12.17, "magnetic_order": "antiferromagnetic", "kind_of_order_is_decided_in_this_method": true, "net_moment_μB_per_formula_unit": 0.0, "formation_energy_with_spin_orbit_eV_per_atom": -1.83, "band_gap_with_spin_orbit_eV": 2.61, "dimensions_of_bonding": 3, "is_polar": false, "nearest_neighbours_Å": {"Te–O": 1.9, "Ni–O": 1.93, "Ca–O": 2.2}, "neighbours": {"Ca1 and Ca2": "7 O at 2.20 to 2.75 Å", "Ni1": "6 O (2 at 1.93, 2 at 1.99 and 2 at 2.75 Å)", "Ni2": "6 O (5 at 1.95 to 2.17 and 1 at 2.53 Å)", "Ni3": "6 O at 2.02 to 2.32 Å [NiO₆ octahedron, uneven bonds, angles 75 to 103°]", "Te1 and Te2": "6 O at 1.90 to 2.03 Å [TeO₆ octahedron, angles 82 to 103°]", "O1": "1 Te at 1.90 Å, 1 Ni at 1.93 Å (Te–O–Ni 111°) and 2 Ca at 2.33 and 2.44 Å", "O2": "1 Te at 1.90 Å, 2 Ca at 2.50 and 2.54 Å and 2 Ni at 2.53 and 2.75 Å", "O3": "1 Te at 2.03 Å, 2 Ni at 2.14 and 2.16 Å and 2 Ca at 2.43 and 2.46 Å", "O4": "1 Te at 1.91 Å, 1 Ni at 1.95 Å (Te–O–Ni 102°) and 2 Ca at 2.21 and 2.48 Å", "O5 and O9": "1 Te at 1.92 to 1.93 Å, 1 Ni at 2.17 to 2.20 Å and 2 Ca at 2.25 to 2.40 Å", "O6": "1 Te at 1.93 Å and 2 Ni at 1.99 and 2.02 Å", "O7": "1 Te at 2.03 Å, 3 Ni (1 at 2.07, 1 at 2.14 and 1 at 2.32 Å) and 1 Ca at 2.75 Å", "O8": "1 Te at 1.95 Å, 2 Ni at 1.99 and 2.11 Å and 1 Ca at 2.20 Å"}, "shortest_distances_of_other_pairs_Å": {"Ca–Te": 3.01, "Ni–Ni": 3.09, "Ca–Ni": 3.14, "Ca–Ca": 3.46}, "lowest_mixture_of_other_formulas": [{"formula": "Ca2NiTeO6", "space_group": "P2_1/c", "share_of_atoms": 0.667, "formation_energy_eV_per_atom": -2.242, "structure_is_from": "Alexandria"}, {"formula": "Ni3TeO6", "space_group": "R3", "share_of_atoms": 0.333, "formation_energy_eV_per_atom": -1.263, "structure_is_from": "the Materials Project"}], "energy_above_that_mixture_meV_per_atom": 78}, "structure": {"cell": {"a": 15.666, "b": 8.666, "c": 10.762, "beta": 89.37}, "sites": [["Ca", "8f", 0.0128, 0.3344, 0.0873], ["Ca", "8f", 0.1852, 0.0892, 0.9775], ["Ni", "4e", 0, 0.8089, 0.25], ["Ni", "8f", 0.173, 0.1835, 0.2858], ["Ni", "8f", 0.1638, 0.3187, 0.5513], ["Te", "4a", 0, 0, 0], ["Te", "8f", 0.1628, 0.4727, 0.8087], ["O", "8f", 0.0505, 0.1679, 0.912], ["O", "8f", 0.0679, 0.0652, 0.136], ["O", "8f", 0.0971, 0.1422, 0.4486], ["O", "8f", 0.0986, 0.3567, 0.2476], ["O", "8f", 0.0974, 0.4888, 0.9609], ["O", "8f", 0.0934, 0.3385, 0.7087], ["O", "8f", 0.234, 0.3606, 0.3907], ["O", "8f", 0.2376, 0.4665, 0.6633], ["O", "8f", 0.2635, 0.1875, 0.1322]], "relaxed_in": "r²SCAN+U (U = 2.4 eV on Ni)", "before_relaxation": {"source": "a calculated one from the Materials Project", "space_group": "C2/c", "cell": {"a": 15.966, "b": 8.935, "c": 10.514, "beta": 93.6}, "sites": [["Ca", "8f", 0.0032, 0.3413, 0.0825], ["Ca", "8f", 0.181, 0.1417, 0.9077], ["Ni", "4e", 0, 0.8289, 0.25], ["Ni", "8f", 0.1571, 0.1617, 0.2682], ["Ni", "8f", 0.1708, 0.3076, 0.5605], ["Te", "4a", 0, 0, 0], ["Te", "8f", 0.1715, 0.4896, 0.8164], ["O", "8f", 0.0461, 0.18, 0.9319], ["O", "8f", 0.0651, 0.019, 0.1638], ["O", "8f", 0.0936, 0.1298, 0.44], ["O", "8f", 0.0954, 0.36, 0.241], ["O", "8f", 0.1055, 0.4969, 0.9673], ["O", "8f", 0.1102, 0.3205, 0.7316], ["O", "8f", 0.2288, 0.3282, 0.3856], ["O", "8f", 0.2404, 0.4715, 0.6689], ["O", "8f", 0.2431, 0.1457, 0.1084]]}}, "notes_on_the_results": {"notes": ["DFT reaches this structure both by itself and after a learned potential has taken the relaxation's first steps. No distortion of lower symmetry was looked for, except any that an order of spins or orbitals brings, so the crystal may be unstable against one.", "The crystal's relaxation moved far from the starting structure.", "Through its 7 O, Ca1 shares a face with 1 Te, edges with 3 Ca, 3 Ni and 1 Te, and corners with 1 Ca, 3 Ni and 2 Te. Through its 7 O, Ca2 shares a face with 1 Te, edges with 2 Ca, 4 Ni and 1 Te, and corners with 1 Ca, 4 Ni and 2 Te. Through its 6 O, Ni1 shares edges with 2 Te, and corners with 8 Ca, 4 Ni (Ni–O–Ni 107 to 122°) and 2 Te. Through its 6 O, Ni2 shares edges with 4 Ca, 2 Ni and 2 Te, and corners with 2 Ca, 1 Ni (Ni–O–Ni 107°) and 2 Te. Through its 6 O, Ni3 shares edges with 3 Ca, 3 Ni and 2 Te, and corners with 1 Ca, 1 Ni (Ni–O–Ni 122°) and 2 Te. Through its 6 O, Te1 shares faces with 4 Ca, edges with 2 Ni, and corners with 6 Ni. Through its 6 O, Te2 shares edges with 2 Ca and 4 Ni, and corners with 4 Ca and 2 Ni.", "No other structure of this formula was found to lie lower.", "Occupations of the d shells' natural orbitals, out of 1 for each spin, with U = 2.4 eV on Ni: Ni1, majority 1.00 × 3, 0.99, 0.98 and minority 1.00, 0.99 × 2, 0.16, 0.10; Ni2, majority 1.00 × 4, 0.99 and minority 1.00, 0.99 × 2, 0.17, 0.11; Ni3, majority 1.00 × 4, 0.99 and minority 1.00 × 2, 0.99, 0.16, 0.11."]}, "run_times": {"relaxation_and_ground_state": ["The learned potential PET-OMat, first guess at the structure, which DFT may not use (60 atoms): 13 s on 4 vCPUs (Intel Xeon).", "r²SCAN+U single point, 86 runs: from 15 s to 3.0 min (both of those: 60 atoms, 18 k-points, spin-polarised, light settings) on 16 vCPUs, summing to 80 min.", "r²SCAN+U search for the lowest filling of the orbitals (60 atoms, 6 k-points, spin-polarised, light settings): 3.3 min on 16 vCPUs (Intel Xeon).", "r²SCAN+U relaxation, 2 runs (60 atoms, spin-polarised): 40 s (15 k-points, 9 steps) and 74 s (18 k-points, 6 steps) on 16 vCPUs.", "r²SCAN+U single point with band energies, 3 runs (120 atoms, spin-polarised): from 98 s (9 k-points, bands at 12 k-points) to 7.3 min (32 k-points, bands at 38 k-points) on 16 vCPUs (Intel Xeon), summing to 15 min.", "r²SCAN+U+SOC single point with band energies (120 atoms, 9 k-points, bands at 12 k-points): 11 min on 16 vCPUs (Intel Xeon).", "Together these used 30 vCPU-hours."]}}